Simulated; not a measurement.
{"formula": "LiYbGaF6", "space_group": "P-31c", "property": "band gap", "method": {"name": "HSE06, without phonons or spin–orbit coupling, but for the values that name the coupling", "program": "dft", "known_error": "In our tests on two compounds of divalent ytterbium, HSE06's gap without spin–orbit coupling was 0.3 and 0.85 eV narrower than the measured one."}, "notes": ["The change that spin–orbit coupling makes to the gap is from HSE06 made self-consistent with it.", "HSE06 puts ytterbium's filled 4f levels too high, so a gap that starts from them is too narrow, and far too narrow with the coupling.", "The remaining notes are on the crystal's structure and ground state.", "r²SCAN binds trivalent Yb too weakly, by about 0.6 eV for each Yb atom beyond its usual error, and divalent YbCl₂ by 0.4, in our tests against measurement."], "caution": "The crystal's structure or ground state is in some doubt; see the notes after the results.", "structure": {"cell": {"a": 5.1, "c": 9.942}, "sites": [["Li", "2c", "1/3", "2/3", 0.25], ["Yb", "2b", 0, 0, 0], ["Ga", "2d", "2/3", "1/3", 0.25], ["F", "12i", 0.0163, 0.3692, 0.642]], "relaxed_in": "r²SCAN", "starting_structure": "a guess, made by putting other elements into another crystal's structure, and relaxing or resizing it with learned potentials"}, "values": {"band_gap_eV": 1.86, "gap_type": "direct", "valence_top_at": "Γ", "conduction_bottom_at": "Γ", "least_direct_gap_eV": 1.86, "band_gap_with_spin_orbit_eV": 1.2, "least_direct_gap_with_spin_orbit_eV": 1.2}, "ground_state": {"method": "r²SCAN", "program": "dft", "energy_above_hull_meV_per_atom": 55, "band_gap_eV": 0.0, "band_gap_with_spin_orbit_eV": 0.0, "magnetic_order": "none"}, "notes_on_the_results": {"notes": ["The valence bands are as high at M, to within 0.01 eV.", "The structure was relaxed as a metal's, since r²SCAN leaves it no gap.", "The remaining notes are on the crystal's structure and ground state.", "r²SCAN puts ytterbium's filled 4f states too high, which often closes a gap. In that functional the crystal's electrons nearly fill whole bands, so the real one may well be a semiconductor.", "Spin–orbit coupling takes the ground state's density of states at the Fermi level from 0.34 to 0.00 per eV per atom."]}, "run_times": {"this_property": ["HSE06 single point with band energies (18 atoms, 75 k-points, bands at 3 k-points): 1.8 min on 16 vCPUs (Intel Xeon).", "r²SCAN+SOC single point with band energies (18 atoms, 150 k-points, with a search for the band edges over many further k-points): 13 s on 16 vCPUs (AMD EPYC).", "HSE06+SOC single point with band energies (18 atoms, 75 k-points, bands at 3 k-points): 9.9 min on 32 vCPUs (Intel Xeon).", "Together these used 5.8 vCPU-hours."]}}